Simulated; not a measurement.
{"formula": "CaMn6Ge6", "space_group": "P6/mmm", "property": "magnetic ground state among collinear orders", "method": {"name": "r²SCAN", "program": "dft", "known_error": "On metals of V to Ni other than oxides and halides in our tests, it told rightly whether a magnet has a net moment or is an antiferromagnet in 82 of 96, made strong magnets' net moments 14% too large on average, and gave moments to 13 of 22 that have no magnetic order. Its competing phases and elements may have used any of our builds. Put on one zero, their energies agreed within 0.13 meV per atom in nine of ten, but about one magnetic run in fifty ended in another state."}, "notes": ["The moments are spins alone, and a site's is that within a sphere whose radius is about 0.4 of its atom's shortest bond.", "A label such as Ge1 counts that element's sites, in the structure's order.", "Moments that are too large can reverse the polarisation's sign, as they do in iron.", "In our tests r²SCAN made most magnetic metals' net moments too large, a few by over half. A weak moment can be several times too large, and even a large one may not be real."], "caution": "Some of these results are doubtful; see the notes after them.", "values": {"magnetic_order": "ferromagnetic", "kind_of_order_is_decided_in_this_method": false, "net_moment_μB_per_formula_unit": 13.73, "magnetisation_T": 0.84, "site_moments_μB": {"Ca": -0.11, "Mn": 2.52, "Ge1": -0.15, "Ge2": -0.15, "Ge3": -0.16}, "spin_polarisation_at_fermi_level_percent": -55, "list_of_orders": [{"order": "parallel spins", "energy_meV_per_magnetic_atom": 0}, {"order": "spins opposed in none of the Mn–Mn pairs at 2.60 Å, none at 4.04 Å and all at 4.11 Å", "energy_meV_per_magnetic_atom": 3.9}, {"order": "spins opposed in none of the Mn–Mn pairs at 2.60 Å, all at 4.04 Å and none at 4.11 Å", "energy_meV_per_magnetic_atom": 5.8}, {"order": "spins opposed in none of the Mn–Mn pairs at 2.60 Å, all at 4.04 Å and all at 4.11 Å", "energy_meV_per_magnetic_atom": 34}]}, "structure": {"cell": {"a": 5.194, "c": 8.162}, "sites": [["Ca", "1a", 0, 0, 0], ["Mn", "6i", 0.5, 0, 0.2525], ["Ge", "2c", "1/3", "2/3", 0], ["Ge", "2d", "1/3", "2/3", 0.5], ["Ge", "2e", 0, 0, 0.3431]], "relaxed_in": "r²SCAN", "starting_structure": "a calculated one, made by putting other elements into a structure from the Materials Project or the Crystallography Open Database and relaxing it with the learned potential PET-OMat"}, "ground_state": {"method": "r²SCAN", "program": "dft", "energy_above_hull_meV_per_atom": 88}, "notes_on_the_results": {"notes": ["By their coarse meshes of k-points, the list's energies can be several meV off.", "The polarisation is averaged over about 0.1 eV, and is negative since it favours the minority spin.", "Another structure of this formula, one from Alexandria in space group Immm, lies 16 meV per atom below the crystal.", "The magnetic order is undecided, since the lowest states are too close to rank with confidence. One of them has opposed spins and no net moment, and the values are for another.", "This is the lowest state found from 19 collinear starts. The list's distances and energies, per Mn, are from rougher runs with fewer k-points, on the structure relaxed from parallel spins. With the two compared states relaxed and with the full k-points, the best other state (spins opposed in none of the pairs at 2.60 Å, all at 4.04 Å and none at 4.11 Å) lies 2.6 meV per Mn higher. The list leaves out further states, from +43 up."]}}